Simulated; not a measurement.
{"formula": "Al2SbAs", "space_group": "I-42d", "property": "point defect", "of": {"defect": "O on As's site"}, "method": {"name": "r²SCAN+rVV10 supercell at one k-point, searched from several starting structures in PBEsol, corrected for its size, and set against HSE06's band edges", "program": "VASP 6.6.1, with our DFT code for the band edges and the permittivity, and pydefect 0.10.1 for the correction", "known_error": "Twenty donors' levels were 0.15 eV from measured ones on average, but the seven deeper than 0.1 eV were 0.4 off and the worst 1.4; formation energies were 0.5 eV off for Schottky and Frenkel pairs, nearly all in halides, and a like calculation of neutral oxygen vacancies was 0.8 eV off."}, "notes": ["Charges from +1 to −1 were calculated, in a supercell of 48 atoms whose images lie 11.1 Å apart. There, at one mean-value k-point, away from Γ, VASP relaxed eight defect structures with PBEsol, and then, with r²SCAN+rVV10, the best at each charge that the defect held. A relaxation stops, often at its first step in the second functional, once it is predicted to gain under 4 meV more in the first or 8 meV in the second, and that gain is counted. One that runs out of steps may have up to 50 meV left. The size correction (after Kumagai and Oba) uses a static permittivity of 11.0 to 11.1 by axis.", "O₂ is taken as no richer than at 1000 K and 1 bar, and all else is at 0 K.", "Only the nearest neighbours are listed, so longer bonds may be left out.", "The remaining notes are on the crystal's structure and ground state.", "The gap in r²SCAN+rVV10 is typically 20 to 30% too narrow, by our tests.", "With spin–orbit coupling a gap in r²SCAN+rVV10 is usually too narrow, so it needn't be nearer the real one than the gap without."], "structure": {"cell": {"a": 5.914, "c": 11.784}, "sites": [["Al", "8d", 0.2763, 0.25, 0.125], ["Sb", "4a", 0, 0, 0], ["As", "4b", 0, 0, 0.5]], "relaxed_in": "r²SCAN+rVV10", "starting_structure": "a calculated one from the Alexandria database"}, "values": {"host_band_gap_eV": 1.83, "stable_charges": [1, -1], "further_charges_may_be_stable": true, "transition_levels": [{"charges": "+1/-1", "above_valence_band_eV": 0.9, "below_conduction_band_eV": 0.93}], "formation_energy_with_fermi_level_at_valence_band_top_eV": {"+1": 2.08, "0": 3.03, "-1": 3.88}, "formation_energy_with_fermi_level_in_mid_gap_eV": 2.97, "growth_for_these_energies": {"favours_the_defect": "most", "chemical_potentials_from_elements_at_0_K_eV": {"O": -5.62, "As": -1.22}, "in_equilibrium_with": ["the phases into which the crystal would decompose, in its place", "elemental Al", "solid AlSb from the Materials Project", "solid Al₂O₃ from the Materials Project"]}, "capture_of_a_carrier": {"charge_before": 0, "captures": "hole", "zero_phonon_line_eV": 0.96, "relaxation_energy_eV": 0.47, "mean_phonon_energy_meV": 25, "huang_rhys_factor": 19.0, "classical_barrier_to_nonradiative_capture_eV": 0.13, "emission_peak_if_radiative_eV": 0.49, "emission_width_at_300_K_eV": 0.38}}, "ground_state": {"method": "r²SCAN+rVV10", "program": "our DFT code", "energy_above_hull_meV_per_atom": 18, "magnetic_order": "none"}, "notes_on_the_results": {"notes": ["Aligned by the mean electrostatic potential, HSE06's valence-band top lies 0.22 eV below r²SCAN+rVV10's, and its conduction-band bottom 0.11 eV above r²SCAN+rVV10's, whose gap is 1.50 eV with the supercell's settings. These values leave out spin–orbit coupling, which narrows the ground state's gap by 0.14 eV. Unless it is said below, a deep level stays put while those edges move, so its depth changes by that edge's shift.", "The level (+1/−1) takes more than one electron at once, but there the charge 0 lies 0.05 eV higher, so near that a negative U isn't shown.", "At a charge of +1, it has 3 Al at 1.92 Å, where As had 4 Al at 2.47 Å (of which 1 Al is now 3.67 Å away), and lies 0.6 Å off the site. At a charge of −1, it has 3 Al at 1.84 to 2.00 Å, where As had 4 Al at 2.47 Å (of which 1 Al is now 3.22 Å away), and lies 0.9 Å off the site, and one Al atom has moved 1.0 Å towards the defect's site.", "These energies put the crystal 18 meV per atom above its competing phases of other formulas, which is within the functional's error, so it is taken as level with them, which narrows the chemical potentials' range or fixes them.", "At a charge of 0 the defect can capture a hole from the valence-band top, which frees 0.96 eV. The atoms then move, by 3.8 amu^½ Å in mass-weighted distance, and give 0.47 eV to phonons, so the emission peaks at 0.49 eV. Of that relaxation, 0.03 eV is the correction for the cell's size, mostly for the ions' polarisation beyond it. The motion and its forces are only those within the cell. By the forces that set off that motion, the phonons' mean energy is 25 meV, and so the Huang–Rhys factor is 19. That makes the band 0.25 eV wide at half its height in the cold, and 0.38 eV at 300 K. The two states' parabolas cross 0.13 eV up, which is the classical barrier to capture without light. Any error in HSE06's gap passes into these energies. This capture is at the level (+1/0), 0.96 eV above the valence-band top and 0.87 eV below the conduction-band bottom. That isn't among the levels above, since the state at a charge of 0 misses being stable by 0.05 eV where it comes nearest. In that state, with one unpaired electron and 51% of the atoms' spin on one Al and one O, it has 3 Al at 1.90 to 1.92 Å, where As had 4 Al at 2.47 Å (of which 1 Al is now 3.23 Å away), and lies 0.7 Å off the site. Stiff modes rule the phonons' mean energy, so the Huang–Rhys factor is a lower bound. In our tests in GaN, this method's emission peaks were 0.15 to 0.9 eV too low."]}, "run_times": {"this_property": ["Our DFT code, r²SCAN single point, 2 runs (8 atoms): 6 s (75 k-points) and 6 s (200 k-points) on 4 vCPUs.", "Our DFT code, r²SCAN single point with band energies, 3 runs (8 atoms): from 7 s (75 k-points, bands at 49 k-points) to 8 s (5×5×5 k-mesh, bands at 4 k-points) on 4 vCPUs, summing to 22 s.", "Our DFT code, HSE06 single point with band energies (8 atoms, 75 k-points, bands at 2 k-points): 37 s on 16 vCPUs (AMD EPYC).", "Our DFT code, r²SCAN DFPT Γ-point phonons, permittivity and Born charges with their ground state (8 atoms, 75 k-points, 7×7×7 k-mesh for the density and further k-points of its own for the field's response): 34 s on 16 vCPUs (AMD EPYC).", "pydefect, finite-size charge corrections, 9 runs: 2 to 4 s each on 4 vCPUs (AMD EPYC), summing to 23 s.", "Its runs, timed or not, include those on the perfect crystal, and any on an element, but not those behind its hull of competing phases."]}}